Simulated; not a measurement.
{"film": "amorphous InGaZnO₄ (cooled at 270 K/ps)", "defect": "one added H", "series": "Added H atoms in amorphous InGaZnO₄ (cooled at 270 K/ps), from site to site", "method": "Plane-wave PAW DFT in our DFT code, at the one k-point (¼, ¼, ¼) and at the film's own fixed lattice. r²SCAN found the structures, with the middle of a smooth cutoff at 330 eV in the searches and then at 540 eV. HSE06, DD-PBE0 and HISS are single points at those structures, at 510 eV. DD-PBE0 has 1/ε∞ = 0.279 of exact exchange, by the film's calculated ε∞, and HISS is a double range-separated hybrid. An even number of electrons was relaxed without spin, and then tested for a lower magnetic state in r²SCAN, but in the hybrids only at saddles with a narrow gap. \"HSE06, relaxed\" is no single point, but has each structure converged again in HSE06. At each charge DFT relaxed starting structures about the site, and for a full shell that stayed there a learned potential proposed more. The lowest form at the site was taken, which needn't be the lowest in the cell. Where hops were searched, it then settled, step by step, into any lower minimum that it reaches with its electrons kept, either over less than 0.2 eV or, if that minimum is no hop away, by a way no higher than its lowest hop. Values are for the settled form unless they say otherwise. H was searched throughout one sphere, of radius 3.5 Å about an O, so its forms lie at different places. At +1 it's a hydroxyl. At −1 it was searched as H⁻ on metal, and separately as a hydroxyl beside two electrons that metals trap within 4.2 Å of the H, and a level takes the lower of those in each method unless it says otherwise. That second search mostly began by drawing two metals together as the O between them made way. It had no learned potential, hops or settling, so how fast its form arises is unknown, and charge 0 wasn't started from it. A hop moves an O or H by over 1.5 Å to another site, or changes what an H is bonded to. It keeps any trapped electrons at every minimum and saddle on its way, and in r²SCAN has a barrier back of at least 0.15 eV. Its barrier is r²SCAN's highest saddle over the start, with no zero-point energy or correction for images. Where it has several, those within 0.1 eV of that one were tested too, and some lower ones, as where its prefactor is large. Its rate adds the waiting time over any of them that lengthens the wait by a quarter or more in some method. An untested one may still be the slowest. A rate is along that one way, and counts no time in any minimum but the start. A hop's end may fall further. A single hop may be undone, so these aren't the activation energies of diffusion. Climbing-image nudged elastic bands (NEBs) ran towards the likeliest neighbouring minima. A saddle was sought at each hump, and any that converged was relaxed down both sides, until saddles, or NEBs with no hump, joined the two ends, or a few rounds had run. The lowest hops found are given, with each sort of end in turn. Rates are from harmonic transition-state theory with quantum modes and no thermal expansion, times Skodje and Truhlar's tunnelling factor for a parabolic barrier. A prefactor is one saddle's rate divided by exp(−barrier/kT), so it includes the zero-point energy, which the barrier leaves out. Every method's rate has r²SCAN's prefactor, in which any other mode within 15 cm⁻¹ of zero counts as 15. The modes are the whole cell's, at the lower cutoff. Structures and charges are r²SCAN's. In, Ga and Zn count as bonded to O within 2.65, 2.35 and 2.5 Å, and to H within 2.45, 2.2 and 2.25. A bond to O is broken or made if it passes that by 0.15 Å on both sides. Coordinates are in Å from the O, the vacant site, the H or the middle of two H.", "film's_making": "The film is modelled by 8 cubic, periodic and stoichiometric cells of 168 atoms, with no surface and no hydrogen of their own. A learned potential cooled each from a melt, at 270 K/ps from 1,900 to 700 K, at no pressure. r²SCAN relaxed the cells to zero pressure, though a cube keeps a shear stress of about 1 GPa, and aged them: it put a vacancy (neutral, and +2) or a proton at each O, or a hydride beside each metal atom, relaxed, undid that and relaxed again, and kept any form that was over 0.04 eV lower with no O–O or metal–metal bond. A wider search can still find lower ones. A sputtered or ALD film isn't made so, and its structure may differ.", "known_errors": "At 34 sites r²SCAN's search was repeated with twice the effort and another seed. Of their 50 lowest barriers, 37 stayed within 0.05 eV. The rest moved by a median of 24%, and three several-fold, mostly as the defect began in another form. At the full cutoff and with opposite finite differences, 12 hops' r²SCAN prefactors moved by 0.08 of a decade (root mean square; 20%), but the harmonic approximation itself wasn't tested. Converged again in cells eight times as large, in r²SCAN at the lower cutoff, 61 barriers moved by 0.10 eV (root mean square; 12% of their mean), and most where the defect rearranges the film widely. Nine more had saddles whose filled level lay over r²SCAN's conduction edge or within 0.3 eV of it, and at least four of those ionised. Even with their electrons kept at the defect, the nine fell by 25% on average (17% in HSE06 at those structures), and two by over 75%. At the same structures, 31 r²SCAN barriers differed in VASP by 0.05 eV (root mean square; 6%). Against the RPA at the same structures, 36 barriers of defects with H were on average 12% lower in r²SCAN, and 7 to 8% in HSE06 and DD-PBE0, while HISS's scattered by 12%. For 24 of bare vacancies, the root mean square difference was 5% in HSE06 and DD-PBE0, 10% in r²SCAN and 14% in HISS. ", "lab_check": "We found no measurement of single hops in a film, or of H⁻'s, so only H⁺'s long-range diffusion was tested. For H⁺ in crystalline In₂O₃, HSE06's diffusivity at 450 °C was 6 times the measured one, within our bar of 30 times, but its activation energy was 44% (0.21 eV) too high, which misses our bar of 25%. In amorphous InGaZnO₄, HSE06's diffusivity (a geometric mean of eight cells) was off from four measured ones by a factor of 12 (from the logarithms' root mean square), within the bar of 30, being about 12 times too low at 100 °C and 19 times too high at 400. Its activation energy was 54% (0.44 eV) over the slope through those four, which misses the bar of 25%, and the other methods' were 46 to 68% over. The search was widened after the first comparison, in which HSE06 had a factor of 14 and 61%. The four are from one study, by way of a later paper's figure, of films rich in H whose ratio we took to be 1:1:1, and don't lie on one line: deuterium's slope up to 200 °C is 0.89 eV, and H's from 300 °C is 1.29. In crystalline ZnO, where we set no bar as measured slopes disagree, HSE06's diffusivity at 300 °C was about 85 times two measured ones, which traps may lower. Models of films' anneals and transistors' drift that were built on like calculations have missed their tests against measurements.", "cell": {"atoms": "In24 Ga24 Zn24 O96", "side_Å": 13.06, "film's_density_g/cm³": 5.75}, "site": "cell 1, site 158, an O that was chosen at random, apart from its cell's others", "charges": [{"charge": "+1", "start": {"hydrogen_is": "a hydroxyl", "hydrogen": [{"nearest_O_Å": 0.977, "next_O_Å": 1.98, "between_those_O_Å": 2.85, "nearest_O's_metals": "Zn at 2.00 Å (4 O), In at 2.16 Å (5 O), In at 2.60 Å (6 O)", "Bader_charge_e": 0.59}]}, "search": "15 relaxations at neighbouring places, 32 NEBs and 35 saddles", "hops": [{"hop": "the proton moves to another O", "saddles_on_the_way": 1, "H_moves_Å": [2.71], "film's_change": {"furthest_move": "Zn by 0.94 Å", "move_over_0.5_Å": "1 Zn", "bonds_broken": "1 Zn–O", "bonds_made": "2 Zn–O"}, "saddle": {"its_unstable_mode_moves_most": "H", "hydrogen": [{"nearest_O_Å": 1.179, "next_O_Å": 1.27, "between_those_O_Å": 2.41, "nearest_O's_metals": "Zn at 1.98 Å (4 O), Zn at 2.10 Å (4 O), In at 2.20 Å (6 O)", "Bader_charge_e": 0.61}], "atoms_within_3.5_Å_of_the_moving_H_xyz": "H 0.00 0.00 0.00; O 1.18 -0.03 -0.01; O -1.18 0.44 0.17; In 0.62 2.09 0.14; Zn 0.11 -2.35 -0.56; In -2.17 -0.81 1.52; Zn 2.19 0.21 1.82; Zn 2.47 -0.78 -1.32; O -1.44 -2.48 0.44; O 0.91 1.53 2.41; Zn -2.42 1.86 -0.39; O 0.89 2.33 -2.00; O -1.17 3.07 0.71; O -0.50 -2.29 -2.41; O 1.92 -2.65 -1.04", "imaginary_wavenumber_cm⁻¹": 869}, "end": {"hydrogen_is": "a hydroxyl", "hydrogen": [{"nearest_O_Å": 0.976, "next_O_Å": 1.97, "between_those_O_Å": 2.7, "nearest_O's_metals": "Zn at 1.97 Å (4 O), Zn at 2.10 Å (4 O), In at 2.18 Å (6 O)", "Bader_charge_e": 0.58}]}, "end_over_the_start_eV": {"r²SCAN": 0.53, "HSE06": 0.51, "DD-PBE0": 0.51, "HISS": 0.51, "HSE06, relaxed": 0.52}, "barrier_eV": {"r²SCAN": 0.74, "HSE06": 0.72, "DD-PBE0": 0.74, "HISS": 0.78, "HSE06, relaxed": 0.73}, "barrier's_range_across_methods": {"eV": 0.05, "percent_of_their_mean": 7}, "zero-point_change_eV": -0.13, "rates": {"100 °C": {"prefactor_THz": 1100.0, "log10_of_the_rate_per_second": {"r²SCAN": 5.0, "HSE06": 5.3, "DD-PBE0": 5.0, "HISS": 4.5, "HSE06, relaxed": 5.2}, "range_in_decades": 0.7, "H's_rate_over_D's": 4.6}, "250 °C": {"prefactor_THz": 320.0, "log10_of_the_rate_per_second": {"r²SCAN": 7.4, "HSE06": 7.5, "DD-PBE0": 7.4, "HISS": 7.0, "HSE06, relaxed": 7.5}, "range_in_decades": 0.5, "H's_rate_over_D's": 3.0}, "400 °C": {"prefactor_THz": 170.0, "log10_of_the_rate_per_second": {"r²SCAN": 8.7, "HSE06": 8.8, "DD-PBE0": 8.7, "HISS": 8.4, "HSE06, relaxed": 8.8}, "range_in_decades": 0.4, "H's_rate_over_D's": 2.4}}}, {"hop": "the proton moves to another O", "saddles_on_the_way": 1, "H_moves_Å": [1.65], "film's_change": {"furthest_move": "O by 0.33 Å"}, "saddle": {"its_unstable_mode_moves_most": "H", "hydrogen": [{"nearest_O_Å": 1.135, "next_O_Å": 1.37, "between_those_O_Å": 2.4, "nearest_O's_metals": "Ga at 1.92 Å (4 O), Zn at 2.00 Å (4 O), In at 2.24 Å (5 O)", "Bader_charge_e": 0.6}], "atoms_within_3.5_Å_of_the_moving_H_xyz": "H 0.00 0.00 0.00; O 0.07 -1.07 0.36; O 0.14 1.32 0.33; In -0.72 0.27 1.98; Zn 1.91 -0.91 -0.39; O -2.01 0.52 -1.78; O 1.14 -1.31 -2.16; Ga -0.82 -2.72 -0.04; Zn -0.94 2.84 -0.15; O 2.94 0.74 0.17; In -0.76 -0.68 -2.88; O -2.69 -0.13 1.55; Zn -3.23 -0.04 -0.32; O -1.41 -2.49 -1.77; In 2.11 2.68 0.27", "imaginary_wavenumber_cm⁻¹": 855}, "end": {"hydrogen_is": "a hydroxyl", "hydrogen": [{"nearest_O_Å": 0.975, "next_O_Å": 2.32, "between_those_O_Å": 2.7, "nearest_O's_metals": "Ga at 1.95 Å (4 O), Zn at 2.11 Å (4 O), In at 2.26 Å (5 O)", "Bader_charge_e": 0.57}]}, "end_over_the_start_eV": {"r²SCAN": 0.71, "HSE06": 0.75, "DD-PBE0": 0.75, "HISS": 0.79, "HSE06, relaxed": 0.75}, "barrier_eV": {"r²SCAN": 0.99, "HSE06": 1.03, "DD-PBE0": 1.05, "HISS": 1.13, "HSE06, relaxed": 1.03}, "barrier's_range_across_methods": {"eV": 0.14, "percent_of_their_mean": 13}, "zero-point_change_eV": -0.11, "rates": {"100 °C": {"prefactor_THz": 210.0, "log10_of_the_rate_per_second": {"r²SCAN": 0.9, "HSE06": 0.5, "DD-PBE0": 0.2, "HISS": -1.0, "HSE06, relaxed": 0.4}, "range_in_decades": 1.9, "H's_rate_over_D's": 4.0}, "250 °C": {"prefactor_THz": 69.0, "log10_of_the_rate_per_second": {"r²SCAN": 4.3, "HSE06": 4.0, "DD-PBE0": 3.8, "HISS": 2.9, "HSE06, relaxed": 3.9}, "range_in_decades": 1.3, "H's_rate_over_D's": 2.7}, "400 °C": {"prefactor_THz": 39.0, "log10_of_the_rate_per_second": {"r²SCAN": 6.2, "HSE06": 5.9, "DD-PBE0": 5.8, "HISS": 5.1, "HSE06, relaxed": 5.9}, "range_in_decades": 1.0, "H's_rate_over_D's": 2.2}}}, {"hop": "the proton moves to another O", "saddles_on_the_way": 1, "H_moves_Å": [1.61], "film's_change": {"furthest_move": "Zn by 0.40 Å"}, "saddle": {"its_unstable_mode_moves_most": "H", "hydrogen": [{"nearest_O_Å": 1.228, "next_O_Å": 1.28, "between_those_O_Å": 2.44, "nearest_O's_metals": "Ga at 1.94 Å (4 O), Zn at 2.17 Å (4 O), In at 2.23 Å (5 O)", "Bader_charge_e": 0.6}], "atoms_within_3.5_Å_of_the_moving_H_xyz": "H 0.00 0.00 0.00; O -0.42 0.81 -0.82; O 0.39 -0.37 1.16; Zn -0.70 1.34 1.27; O -1.83 -1.60 -0.78; Ga -1.99 0.02 -1.61; In 1.29 0.96 -2.25; In 2.38 0.74 1.34; O 0.86 -1.08 -2.64; O 2.76 1.22 -0.76; O 0.85 2.10 2.14; In -0.29 -1.75 2.69; O -2.51 1.62 1.27; In -0.48 -2.72 -1.81", "imaginary_wavenumber_cm⁻¹": 1211}, "end": {"hydrogen_is": "a hydroxyl", "hydrogen": [{"nearest_O_Å": 0.98, "next_O_Å": 2.1, "between_those_O_Å": 2.87, "nearest_O's_metals": "Ga at 1.98 Å (4 O), Zn at 2.26 Å (4 O), In at 2.45 Å (6 O), Zn at 2.47 Å (4 O)", "Bader_charge_e": 0.59}]}, "end_over_the_start_eV": {"r²SCAN": 0.89, "HSE06": 0.92, "DD-PBE0": 0.93, "HISS": 0.98}, "barrier_eV": {"r²SCAN": 1.23, "HSE06": 1.31, "DD-PBE0": 1.35, "HISS": 1.48, "HSE06, relaxed": 1.32}, "barrier's_range_across_methods": {"eV": 0.25, "percent_of_their_mean": 19}, "zero-point_change_eV": -0.15, "rates": {"100 °C": {"prefactor_THz": 2000.0, "log10_of_the_rate_per_second": {"r²SCAN": -1.4, "HSE06": -2.4, "DD-PBE0": -2.9, "HISS": -4.7, "HSE06, relaxed": -2.5}, "range_in_decades": 3.3, "H's_rate_over_D's": 6.2}, "250 °C": {"prefactor_THz": 390.0, "log10_of_the_rate_per_second": {"r²SCAN": 2.7, "HSE06": 2.0, "DD-PBE0": 1.6, "HISS": 0.3, "HSE06, relaxed": 1.9}, "range_in_decades": 2.4, "H's_rate_over_D's": 3.5}, "400 °C": {"prefactor_THz": 180.0, "log10_of_the_rate_per_second": {"r²SCAN": 5.0, "HSE06": 4.4, "DD-PBE0": 4.2, "HISS": 3.2, "HSE06, relaxed": 4.4}, "range_in_decades": 1.9, "H's_rate_over_D's": 2.6}}, "notes": ["At the end, relaxing in HSE06 led to another structure, with a move of 0.6 Å, so that has no value."]}]}, {"charge": "−1", "start": {"hydrogen_is": "H on metal", "hydrogen": [{"nearest_O_Å": 2.427, "its_metals": "Zn at 1.74 Å (4 O), In at 1.98 Å (5 O), Zn at 2.10 Å (4 O)", "Bader_charge_e": -0.46}]}, "search": "22 relaxations at neighbouring places, 11 NEBs and 21 saddles", "ionising": "It can give electrons to the conduction band, as it becomes a hydroxyl. In r²SCAN the lowest such way found has its top 1.14 eV over the start. That is only an upper bound, and has no rate, since the band lies well over its true edge at this k-point.", "hops": [{"hop": "H moves among the metals", "saddles_on_the_way": 1, "H_moves_Å": [4.12], "film's_change": {"furthest_move": "O by 1.97 Å", "move_over_0.5_Å": "7 O, 2 Ga and 1 In", "bonds_broken": "1 In–O, 2 Ga–O and 1 Zn–O", "bonds_made": "1 In–O and 1 Zn–O"}, "saddle": {"its_unstable_mode_moves_most": "H", "hydrogen": [{"nearest_O_Å": 2.213, "its_metals": "Ga at 1.82 Å (4 O), Zn at 1.85 Å (4 O)", "Bader_charge_e": -0.48}], "atoms_within_3.5_Å_of_the_moving_H_xyz": "H 0.00 0.00 0.00; Ga -0.52 0.26 1.72; Zn 0.78 0.35 -1.64; O 1.21 -0.59 1.76; O -1.06 1.00 -1.83; O -2.22 -0.14 0.85; In 1.18 -2.25 0.20; Ga -2.44 0.32 -0.93; Zn 2.41 0.74 1.10; O 2.14 -1.10 -1.34; O 2.25 1.50 -0.75; O -0.32 2.01 2.17; O -0.87 -2.94 0.03; In -1.99 -2.17 1.80", "imaginary_wavenumber_cm⁻¹": 208}, "end": {"hydrogen_is": "H on metal", "hydrogen": [{"nearest_O_Å": 2.599, "its_metals": "Ga at 1.74 Å (4 O), Zn at 1.76 Å (3 O)", "Bader_charge_e": -0.48}]}, "end_over_the_start_eV": {"r²SCAN": -0.38, "HSE06": -0.39, "DD-PBE0": -0.42, "HISS": -0.6, "HSE06, relaxed": -0.4}, "barrier_eV": {"r²SCAN": 1.13, "HSE06": 1.18, "DD-PBE0": 1.2, "HISS": 1.29, "HSE06, relaxed": 1.18}, "barrier's_range_across_methods": {"eV": 0.16, "percent_of_their_mean": 13}, "zero-point_change_eV": -0.05, "rates": {"100 °C": {"prefactor_THz": 16.0, "log10_of_the_rate_per_second": {"r²SCAN": -2.1, "HSE06": -2.8, "DD-PBE0": -3.0, "HISS": -4.3, "HSE06, relaxed": -2.8}, "range_in_decades": 2.2, "H's_rate_over_D's": 1.3}, "250 °C": {"prefactor_THz": 13.0, "log10_of_the_rate_per_second": {"r²SCAN": 2.2, "HSE06": 1.7, "DD-PBE0": 1.5, "HISS": 0.7, "HSE06, relaxed": 1.7}, "range_in_decades": 1.5, "H's_rate_over_D's": 1.2}, "400 °C": {"prefactor_THz": 12.0, "log10_of_the_rate_per_second": {"r²SCAN": 4.6, "HSE06": 4.2, "DD-PBE0": 4.1, "HISS": 3.4, "HSE06, relaxed": 4.2}, "range_in_decades": 1.2, "H's_rate_over_D's": 1.2}}}]}], "note_on_the_runs": "A run of rough relaxations has up to four, with the time of all and the steps of the longest.", "run_times": ["rough r²SCAN relaxations of a search, in our DFT code, 10 runs (169 atoms): 150 to 517 s each on 8 vCPUs (AMD EPYC, Intel Xeon).", "rough r²SCAN bands, with their saddles and descents, in our DFT code, 43 runs (169 atoms): 201 to 2,812 s each on 8 vCPUs (AMD EPYC, Intel Xeon).", "r²SCAN saddle search and single point, in our DFT code, 5 runs (169 atoms): 238 to 281 s each on 8 vCPUs (AMD EPYC).", "single points in HSE06, DD-PBE0, HISS, with the search for lower states, in our DFT code, 2 runs (169 atoms): 42 to 53 s each on one H100.", "HSE06 saddle search and single point, in our DFT code, 4 runs (169 atoms): 29 to 63 s each on one H200.", "r²SCAN relaxation and single point, in our DFT code, 4 runs (169 atoms): 174 to 259 s each on 8 vCPUs (AMD EPYC).", "single points in HSE06, DD-PBE0, HISS, with the search for lower states, in our DFT code, 6 runs (169 atoms): 39 to 47 s each on one H200.", "HSE06 relaxation and single point, in our DFT code, 4 runs (169 atoms): 21 to 29 s each on one H200.", "the whole cell's rough r²SCAN force constants, by finite differences, in our DFT code, 6 runs (169 atoms): 169 to 202 s each on one H200."]}